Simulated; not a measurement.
{"formula": "BaVN2", "space_group": "Cmce", "property": "Seebeck coefficient against doping and temperature", "of": {"carriers": "holes"}, "method": {"name": "Boltzmann equation at a constant relaxation time, on r²SCAN's bands with spin–orbit coupling", "program": "The DFT code and BoltzTraP2 26.3.1", "known_error": "In our tests on 18 doped crystals with gaps under 1 eV in r²SCAN, it missed 76 measured coefficients by 24 μV/K in the median, and nine in ten by under 100."}, "notes": ["BoltzTraP2 interpolated the bands from 194 k-points that symmetry leaves distinct, and misses further points near the edges by about 2 meV.", "Each mass is that of one parabolic band with as many holes and the same conductivity or Seebeck coefficient. Those are of the holes alone, and count the undoped crystal's own among them.", "The values without an axis are for grains of all orientations side by side.", "While one sign of carrier conducts, the coefficient depends on how the relaxation time changes with energy, and not on its length. The second set of values has scattering in proportion to the density of states, which in doped crystals missed measurements by more, nearly always falling short, and sometimes had the wrong sign.", "Doping only moves the Fermi level in the static crystal's bands, which is crude at 10²¹ per cm³. Phonon drag and polarons are left out, and whether the crystal can be so doped or so heated isn't calculated."], "caution": "Some of these results are doubtful; see the notes after them.", "values": {"net_doping_per_cm3": [1e+18, 1e+19, 1e+20, 1e+21], "seebeck_coefficient_microvolt_per_K": {"300 K": [478, 354, 174, 62], "600 K": [-52, 14, 237, 134], "900 K": [-113, -106, -32, 148]}, "seebeck_coefficient_with_scattering_by_density_of_states_microvolt_per_K": {"300 K": [470, 287, 109, -16], "600 K": [209, 224, 196, 45], "900 K": [68, 72, 107, 92]}, "seebeck_coefficient_by_axis_microvolt_per_K": {"a": {"300 K": [418, 343, 162, 43], "600 K": [-245, -186, 159, 102], "900 K": [-264, -260, -214, 71]}, "b": {"300 K": [538, 369, 188, 63], "600 K": [232, 263, 280, 131], "900 K": [129, 134, 177, 167]}, "c": {"300 K": [474, 346, 167, 84], "600 K": [27, 88, 267, 168], "900 K": [4, 11, 82, 189]}}, "conductivity_over_relaxation_time_1e18_per_ohm_m_s": {"300 K": [0.018, 0.16, 1.4, 8.2], "600 K": [0.43, 0.43, 0.91, 5.5], "900 K": [1.9, 1.9, 1.8, 4.1]}, "conductivity_over_relaxation_time_by_axis_1e18_per_ohm_m_s": {"a": {"300 K": [0.02, 0.17, 1.5, 7.0], "600 K": [0.64, 0.61, 0.89, 4.5], "900 K": [3.1, 3.1, 2.6, 3.3]}, "b": {"300 K": [0.02, 0.18, 1.8, 12], "600 K": [0.35, 0.39, 1.1, 7.5], "900 K": [1.3, 1.4, 1.6, 5.3]}, "c": {"300 K": [0.014, 0.12, 1.1, 5.7], "600 K": [0.29, 0.31, 0.69, 4.5], "900 K": [1.2, 1.3, 1.3, 3.7]}}, "undoped_seebeck_coefficient_microvolt_per_K": {"300 K": 55, "600 K": -60, "900 K": -114}, "undoped_seebeck_coefficient_with_scattering_by_density_of_states_microvolt_per_K": {"300 K": 497, "600 K": 207, "900 K": 67}, "undoped_seebeck_coefficient_by_axis_microvolt_per_K": {"a": {"300 K": -170, "600 K": -251, "900 K": -264}, "b": {"300 K": 410, "600 K": 228, "900 K": 128}, "c": {"300 K": 76, "600 K": 19, "900 K": 3}}, "undoped_conductivity_over_relaxation_time_1e18_per_ohm_m_s": {"300 K": 0.0076, "600 K": 0.43, "900 K": 1.9}, "undoped_conductivity_over_relaxation_time_by_axis_1e18_per_ohm_m_s": {"a": {"300 K": 0.011, "600 K": 0.64, "900 K": 3.1}, "b": {"300 K": 0.0065, "600 K": 0.35, "900 K": 1.3}, "c": {"300 K": 0.0057, "600 K": 0.29, "900 K": 1.2}}, "undoped_carriers_of_each_sign_per_cm3": {"300 K": 2.9e+17, "600 K": 2.5e+19, "900 K": 1.6e+20}, "fermi_level_below_the_valence_band_top_eV": {"300 K": [-0.1, -0.04, 0.03, 0.15], "600 K": [-0.12, -0.11, -0.04, 0.1], "900 K": [-0.12, -0.12, -0.09, 0.04]}, "conductivity_mass_in_electron_masses": {"300 K": [1.8, 1.8, 2.0, 3.4], "600 K": [3.3, 3.3, 3.5, 5.1], "900 K": [5.9, 5.9, 6.0, 7.3]}, "seebeck_mass_in_electron_masses": {"300 K": [1.6, 1.6, 1.6, 2.1], "600 K": [2.2, 2.2, 2.2, 2.6], "900 K": [2.6, 2.6, 2.6, 2.6]}, "highest_power_factor_over_relaxation_time_1e10_W_per_m_K2_s": {"300 K": 4.6, "600 K": 10, "900 K": 8.9}, "doping_at_that_power_factor_per_cm3": {"300 K": 2e+20, "600 K": 7e+20, "900 K": 1e+21}, "seebeck_coefficient_at_that_power_factor_microvolt_per_K": {"300 K": 138, "600 K": 154, "900 K": 148}, "gap_of_these_bands_eV": 0.33}, "structure": {"cell": {"a": 5.785, "b": 11.855, "c": 7.709}, "sites": [["Ba", "8f", 0, 0.1692, 0.0701], ["V", "8f", 0, 0.0549, 0.642], ["N", "8e", 0.25, 0.3838, 0.25], ["N", "8f", 0, 0.1032, 0.412]], "relaxed_in": "r²SCAN", "starting_structure": "a calculated one from the Materials Project"}, "ground_state": {"method": "r²SCAN", "program": "dft", "energy_above_hull_meV_per_atom": 25, "magnetic_order": "none"}, "notes_on_the_results": {"notes": ["The undoped crystal's own electrons and holes change the coefficient by 10 μV/K or more up to 10¹⁸ per cm³ at 300 K, up to 10²⁰ at 600 K and up to 10²¹ at 900 K, and the second set's often at heavier doping and lower temperature too. Those values, of which some even have their sign reversed, hang on the gap, and on giving electrons and holes the same relaxation time. r²SCAN usually makes a gap too narrow.", "The bands have a gap of 0.33 eV, against a gap of 0.33 eV without spin–orbit coupling.", "Within 0.3 eV of their top, the valence bands have maxima at Γ (one valley).", "The undoped values hang on the gap, and the coefficient above all on the assumption that electrons and holes have the same relaxation time. At 600 and 900 K the two sets disagree even in its sign, so the bands alone don't settle it.", "The highest power factor is sought among the dopings of 10¹⁷ to 10²¹ per cm³ that give the coefficient the carriers' own sign, and leave the Fermi level within 0.5 eV of the gap. At 900 K it is still rising at one of those limits.", "The remaining notes are on the crystal's structure and ground state.", "In r²SCAN, a gap as narrow as this crystal's is often half the real one, or less."]}, "run_times": {"this_property": ["r²SCAN+SOC single point with band energies, 3 runs (16 atoms, 72 k-points): from 21 s (bands at 31 k-points) to 56 s (bands at 166 k-points) on 16 vCPUs (Intel Xeon), summing to 1.9 min.", "BoltzTraP2, band interpolation and Boltzmann transport (16 atoms, 10 bands, 194 irreducible k-points): 5 s on 4 vCPUs (AMD EPYC).", "BoltzTraP2, band interpolation and search for valleys (16 atoms, 10 bands, 194 irreducible k-points): 3 s on 4 vCPUs (AMD EPYC).", "Together these used 31 vCPU-minutes."]}}